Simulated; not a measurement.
{"formula": "Ni2NbAl", "space_group": "Fm-3m", "property": "relaxed structure and ground state", "method": {"name": "optB86b-vdW", "program": "VASP 6.6.1", "in_general": "The crystal is relaxed with density functional theory in VASP, a plane-wave PAW code, using optB86b-vdW, a nonlocal van der Waals functional, with spin. DFT starts from a learned potential's guess (PET-MAD or PET-OMat) where that lies near the starting structure, and from the starting structure too where the guess goes far. A few collinear magnetic orders are tried wherever a moment survives, and the relaxation keeps the starting symmetry unless such an order lowers it. All this is at 0 K, for perfectly ordered crystals, without zero-point energy, spin–orbit coupling or a Hubbard U. VASP gives the energies, forces and stresses, and our own optimiser moves the atoms and the cell, with the stress corrected for the finite cutoff."}, "values": {"volume_Å3_per_atom": 13.23, "density_g_per_cm3": 7.45, "formation_energy_eV_per_atom": -0.446, "band_gap_eV": 0.0, "magnetic_order": "none"}, "structure": {"cell": {"a": 5.959}, "sites": [["Ni", "8c", 0.25, 0.25, 0.25], ["Nb", "4a", 0, 0, 0], ["Al", "4b", 0.5, 0.5, 0.5]], "relaxed_in": "optB86b-vdW", "starting_structure": "a calculated one from the Materials Project", "before_relaxation": {"space_group": "Fm-3m", "cell": {"a": 5.961}, "sites": [["Ni", "8c", 0.25, 0.25, 0.25], ["Nb", "4a", 0, 0, 0], ["Al", "4b", 0.5, 0.5, 0.5]]}}, "notes_on_the_results": {"notes": ["Relaxed Ni₂NbAl: space group Fm-3m, 4 atoms in the primitive cell, 13.23 Å³ per atom, 7.45 g/cm³", "Neighbours: Ni has 4 Al at 2.58 Å, 4 Nb at 2.58 Å and 6 Ni at 2.98 Å. Nb has 8 Ni at 2.58 Å and 6 Al at 2.98 Å. Al has 8 Ni at 2.58 Å and 6 Nb at 2.98 Å.", "Formation energy: −0.446 eV per atom, from ferromagnetic fcc Ni (space group Fm-3m), bcc Nb (space group Im-3m) and fcc Al (space group Fm-3m).", "Magnetism: no moments. No lower state came from starting with parallel or opposed spins.", "Band gap (optB86b-vdW): none, so it is a metal. The density of states at the Fermi level, averaged over about 0.1 eV, is 0.57 per eV per atom."]}, "run_times": {"this_calculation": ["VASP, optB86b-vdW single point, 11 runs (light settings): from 26 s (4 atoms, 5×5×5 k-mesh, spin-polarised) to 2.9 min (8 atoms, 256 k-points, spin-polarised) on 16 vCPUs, summing to 13 min.", "The learned potential PET-OMat, finite-difference Hessian to precondition DFT's relaxation, 2 runs (4 atoms): 8 to 12 s each on 4 vCPUs (Intel Xeon).", "VASP, optB86b-vdW relaxation, 2 runs (4 atoms, 3 steps): 91 s (7×7×7 k-mesh) and 3.2 min (13×13×13 k-mesh) on 16 vCPUs.", "VASP, optB86b-vdW single point with band energies (4 atoms, 1,024 k-points, bands at 83 k-points): 69 s on 16 vCPUs (AMD EPYC).", "Together these used 5.1 vCPU-hours."]}}